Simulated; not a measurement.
{"formula": "TlBa2AcF8", "space_group": "I-4m2", "property": "refractive index and optical absorption", "method": {"name": "r²SCAN by independent particles, moved to HSE06's gap, without excitons, local fields, phonons or spin–orbit coupling", "program": "dft", "known_error": "In our tests on 54 crystals with direct gaps over 1.2 eV, it missed the refractive index measured below the gap by 3% on average, while Abbe numbers were about a quarter too high, and absorption near the edge was often only half the measured."}, "notes": ["The onsets share the error of HSE06's gap. In our tests on ten halides of Tl or Pb, HSE06 without spin–orbit coupling missed the measured gap by 0.3 eV on average, either way.", "In our tests on five halides of Tl or Pb, HSE06's gap with the coupling was 0.4 to 1.0 eV narrower than the measured one.", "Coordinates of k are in the reciprocal axes of the conventional cell.", "The remaining notes are on the crystal's structure and ground state.", "Without spin–orbit coupling, the gap in r²SCAN of a halide of Tl or Pb is typically about 10% too narrow.", "With spin–orbit coupling a gap in r²SCAN is usually too narrow, so it needn't be nearer the real one than the gap without."], "caution": "Some of these results are doubtful; see the notes after them.", "values": {"refractive_index_at_long_wavelengths": 1.59, "electronic_permittivity": 2.54, "refractive_index_at_589_nm": 1.61, "birefringence_at_long_wavelengths": 0.0, "birefringence_at_589_nm": 0.001, "abbe_number": 55, "onset_of_direct_absorption_at_1_per_μm_eV": 6.45, "onset_above_band_gap_eV": 0.16, "onset_of_direct_absorption_at_10_per_μm_eV": 6.45, "direct_absorption_at_589_nm_per_μm": 0, "efficiency_of_an_ideal_solar_cell_0.5_μm_thick_by_direct_absorption_percent": 0.0}, "structure": {"cell": {"a": 6.158, "c": 12.453}, "sites": [["Tl", "2a", 0, 0, 0], ["Ba", "2b", 0, 0, 0.5], ["Ba", "2c", 0, 0.5, 0.25], ["Ac", "2d", 0, 0.5, 0.75], ["F", "16j", 0.2293, 0.2504, 0.6351]], "relaxed_in": "r²SCAN", "starting_structure": "a calculated one from the Alexandria database"}, "ground_state": {"method": "r²SCAN", "program": "dft", "energy_above_hull_meV_per_atom": 26, "magnetic_order": "none"}, "notes_on_the_results": {"notes": ["Every transition is moved up by 0.84 eV, which makes the least direct gap 6.45 eV, as in HSE06. The band gap in HSE06 is 6.29 eV, and without phonons nothing is absorbed between the two.", "The transition across r²SCAN's least direct gap, at the zone-boundary point k = (0.5, 0.5, 0), is allowed: its Kane energy 2|p|²/m is 1.09 eV, as a mean over polarisations (1.6 across c and 0.00 along c).", "The polarisations' onsets lie close together: their spread, from where one reaches 1 per μm to where all do, is 0.02 eV.", "Up to 13 eV, the mean ε₂, smoothed by 0.1 eV, has peaks of 1.3 at 6.6 eV, 1.6 at 7.2 eV, 2.2 at 8.6 eV and 3.0 at 12.1 eV.", "Spin–orbit coupling, which is left out, narrows the least direct gap by 0.27 eV, and may move the onsets by as much."]}, "run_times": {"this_property": ["HSE06 single point with band energies (12 atoms, 3×3×3 k-mesh, bands at 7 k-points): 31 s on 16 vCPUs (Intel Xeon).", "r²SCAN single point with independent-particle optics, 2 runs (12 atoms, 75 k-points): 34 s (1 k-point for the optics, 53 empty bands) and 4.9 min (72 empty bands, k·p interpolation between the k-points) on 4 vCPUs (Intel Xeon).", "Together these used 30 vCPU-minutes."]}}